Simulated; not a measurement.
{"formula": "Ti4NiZn", "space_group": "P4/mmm", "property": "electric field gradients and quadrupole couplings", "method": {"name": "r²SCAN", "program": "our DFT code", "known_error": "In our tests on 74 crystals, 83 quadrupole couplings of various elements lay typically 10% from the measured ones, and within 25% four times in five, though small ones can be far off."}, "notes": ["The gradients are for atoms at rest. Vzz is the tensor's principal value of largest size. A coupling is the size of eQVzz/h, for the isotope's tabulated quadrupole moment Q (Stone, IAEA, INDC(NDS)-0833, 2021). A site's number counts its element's sites in the structure's order.", "The gradient at Ni is less sure than the known error says. In our repeats of gradients over 0.3 × 10²¹ V/m² that passed our other checks, our DFT code's and VASP's sizes differed by over a quarter at 17 of 48 sites of Ni and 12 of 44 of Ir, against 4% of all others."], "caution": "Some of these results are doubtful; see the notes after them.", "values": {"sites": {"Ti1": {"Vzz_1e21_V_per_m2": 1.23, "asymmetry": 0.0, "isotope": "49Ti", "quadrupole_coupling_size_MHz": 7.35, "highest_NQR_line_MHz": 1.58}, "Ti2": {"Vzz_1e21_V_per_m2": 0.72, "asymmetry": 0.0, "isotope": "49Ti", "quadrupole_coupling_size_MHz": 4.33, "highest_NQR_line_MHz": 0.927}, "Ni": {"Vzz_1e21_V_per_m2": -3.26, "asymmetry": 0.0, "isotope": "61Ni", "quadrupole_coupling_size_MHz": 12.8, "highest_NQR_line_MHz": 6.38}, "Zn": {"Vzz_1e21_V_per_m2": -1.67, "asymmetry": 0.0, "Vzz_axis": "along c", "isotope": "67Zn", "quadrupole_coupling_size_MHz": 4.93, "highest_NQR_line_MHz": 1.48}}}, "structure": {"cell": {"a": 2.981, "c": 10.3}, "sites": [["Ti", "2g", 0, 0, 0.3284], ["Ti", "2h", 0.5, 0.5, 0.1495], ["Ni", "1a", 0, 0, 0], ["Zn", "1d", 0.5, 0.5, 0.5]], "relaxed_in": "r²SCAN", "starting_structure": "a calculated one from the Open Quantum Materials Database"}, "ground_state": {"method": "r²SCAN", "program": "our DFT code", "energy_above_hull_meV_per_atom": 0, "magnetic_order": "none"}, "notes_on_the_results": {"notes": ["At Ti1, Ti2 and Ni, a coarser mesh of k-points may change the gradient by up to a quarter, or by 0.04 × 10²¹ V/m² where it is small."]}, "run_times": {"this_property": ["Our DFT code, r²SCAN single point with electric field gradients (6 atoms, 4,332 k-points): 15 s on 16 vCPUs (AMD EPYC).", "Our DFT code, r²SCAN single point with electric field gradients (6 atoms, 1,936 k-points): 21 s on 4 vCPUs (AMD EPYC).", "Together these used 5.4 vCPU-minutes."]}}